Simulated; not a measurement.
{"formula": "Sr3Cr2HfO9", "space_group": "C2", "property": "relaxed structure and formation energy", "method": {"name": "r²SCAN+U (U = 1 eV on Cr)", "program": "dft", "known_error": "On oxides and halides with a U in our tests, it missed measured formation enthalpies by 0.03 eV per atom and volumes by 1% on average. Its competing phases and elements may have used one too. Put on one zero, their energies agreed within 0.13 meV per atom in nine of ten, but about one magnetic run in fifty ended in another state."}, "notes": ["A learned potential took the relaxation's first steps, and DFT finished it. No distortion of lower symmetry was looked for, except any that an order of spins or orbitals brings, so the crystal may be unstable against one.", "The values with spin–orbit coupling rest on a further run, with no atom moved and the spins started along c. All the others leave it out.", "The hull is built from a list of measured and predicted phases of these elements, in the same method. Most of those were relaxed by a learned potential and then loosely by DFT, which in a few left the potential's cell as it was.", "The energies of the metals with a U, and of O₂, F₂ and Cl₂, each have a shift that is fitted to measured formation enthalpies.", "A label such as Sr1 counts that element's sites, in the structure's order.", "The formation energy is relative to fcc Sr (ferromagnetic in r²SCAN, unlike the real metal; the moments lower that metal by about 8 meV per Sr atom), Cr's fitted energy, hcp Hf and O₂'s fitted energy.", "Our list of phases has no other structure of this formula, so none was compared.", "Its gap is called direct or indirect in the zone of the magnetic cell, which is twice as large as the crystal's primitive cell and folds its bands.", "r²SCAN+U can choose the wrong magnetic order, or give one to a crystal that really has none.", "With a U, an order of the d orbitals can distort a crystal far more than it really does."], "caution": "Some of these results are doubtful; see the notes after them.", "structure": {"cell": {"a": 9.531, "b": 5.564, "c": 6.796, "beta": 90.85}, "sites": [["Sr", "2a", 0, 0, 0], ["Sr", "4c", 0.1678, 0.4987, 0.676], ["Cr", "4c", 0.1651, 0.4965, 0.159], ["Hf", "2b", 0, 0.9991, 0.5], ["O", "2a", 0, 0.5066, 0], ["O", "4c", 0.0831, 0.2533, 0.3213], ["O", "4c", 0.0843, 0.7372, 0.3237], ["O", "4c", 0.1772, 0.0004, 0.6743], ["O", "4c", 0.2483, 0.2617, 0.0014]], "relaxed_in": "r²SCAN+U (U = 1 eV on Cr)", "before_relaxation": {"source": "a calculated one from the Alexandria database", "space_group": "P-3m1", "cell": {"a": 5.593, "c": 6.902}, "sites": [["Sr", "1a", 0, 0, 0], ["Sr", "2d", "1/3", "2/3", 0.319], ["Cr", "2d", "1/3", "2/3", 0.8364], ["Hf", "1b", 0, 0, 0.5], ["O", "3e", 0.5, 0, 0], ["O", "6i", 0.172, 0.828, 0.6744]]}}, "values": {"formation_energy_eV_per_atom": -2.991, "energy_above_hull_meV_per_atom": 33, "band_gap_eV": 0.79, "gap_is_direct": true, "least_direct_gap_eV": 0.79, "density_g_per_cm3": 6.35, "volume_Å3_per_atom": 12.01, "magnetic_order": "antiferromagnetic", "kind_of_order_is_decided_in_this_method": true, "net_moment_μB_per_formula_unit": 0.0, "formation_energy_with_spin_orbit_eV_per_atom": -2.991, "band_gap_with_spin_orbit_eV": 0.78, "dimensions_of_bonding": 3, "is_polar": true, "nearest_neighbours_Å": {"Cr–O": 1.87, "Hf–O": 2.03, "Sr–O": 2.68}, "neighbours": {"Sr1 and Sr2": "12 O at 2.68 to 2.88 Å [SrO₁₂ cuboctahedron]", "Cr": "6 O at 1.87 to 2.02 Å [CrO₆ octahedron]", "Hf": "6 O (2 at 2.03, 2 at 2.05 and 2 at 2.06 Å) [HfO₆ octahedron]", "O1 and O5": "2 Cr at 1.87 to 2.02 Å (177° apart) and 4 Sr at 2.68 to 2.82 Å", "O2, O3 and O4": "1 Cr at 1.87 to 1.92 Å, 1 Hf at 2.03 to 2.06 Å (Cr–O–Hf 178 to 179°) and 4 Sr at 2.71 to 2.88 Å"}, "shortest_distances_of_other_pairs_Å": {"Sr–Cr": 3.28, "Sr–Hf": 3.4, "Cr–Cr": 3.79, "Sr–Sr": 3.83, "Cr–Hf": 3.92}, "lowest_mixture_of_other_formulas": [{"formula": "Sr3Cr2O8", "space_group": "C2", "share_of_atoms": 0.433, "formation_energy_eV_per_atom": -2.668, "structure_is_from": "the Materials Project"}, {"formula": "SrHfO3", "space_group": "Pnma", "share_of_atoms": 0.333, "formation_energy_eV_per_atom": -3.741, "structure_is_from": "the Materials Project"}, {"formula": "SrCr2O4", "space_group": "Pmmn", "share_of_atoms": 0.233, "formation_energy_eV_per_atom": -2.66, "structure_is_from": "the Materials Project"}], "energy_above_that_mixture_meV_per_atom": 33}, "notes_on_the_results": {"notes": ["The crystal's relaxation began in space group P-3m1 with 15 atoms in the primitive cell, and didn't keep that symmetry.", "Through its 12 O, Sr1 shares faces with 6 Sr, 6 Cr and 2 Hf, and corners with 12 Sr. Through its 12 O, Sr2 shares faces with 6 Sr, 5 Cr and 3 Hf, and corners with 12 Sr. Through its 6 O, Cr shares faces with 8 Sr, and corners with 3 Cr (Cr–O–Cr 177°) and 3 Hf. Through its 6 O, Hf shares faces with 8 Sr, and corners with 6 Cr.", "Occupations of the d shells' natural orbitals, out of 1 for each spin, with U = 1 eV on Cr: Cr, majority 0.98, 0.95, 0.42, 0.39, 0.35 and minority 0.33, 0.31, 0.22, 0.17, 0.16.", "The electrons with a U may settle in several states, and this is the lowest that a search found in this cell. The orbitals with a U have less symmetry than the starting structure, and the atoms were free to follow.", "In our tests on oxides of tetravalent or pentavalent Cr, so narrow a gap in r²SCAN with a U was typically a quarter of HSE06's. So it may be several times too narrow, though the only one that we could set against measurement was too wide."]}, "run_times": {"relaxation_and_ground_state": ["The learned potential PET-OMat, first guess at the structure, which DFT may not use (15 atoms): 8 s on 4 vCPUs (Intel Xeon).", "r²SCAN+U single point, 12 runs (15 atoms): from 11 s (120 k-points, light settings) to 77 s (48 k-points, spin-polarised) on 4 vCPUs (AMD EPYC), summing to 7.2 min.", "r²SCAN+U single point, 21 runs (spin-polarised): from 14 s (30 atoms, 18 k-points, light settings) to 95 s (30 atoms, 72 k-points, light settings) on 16 vCPUs (AMD EPYC), summing to 15 min.", "r²SCAN+U search for the lowest filling of the orbitals, 4 runs (spin-polarised, light settings): from 20 s (30 atoms, 8 k-points) to 3.9 min (15 atoms, 18 k-points) on 4 vCPUs (AMD EPYC), summing to 8.9 min.", "r²SCAN+U relaxation, 10 runs (spin-polarised): from 38 s (15 atoms, 240 k-points, 2 steps) to 3.5 min (30 atoms, 64 k-points, 9 steps) on 16 vCPUs (AMD EPYC), summing to 18 min.", "r²SCAN+U single point with band energies, 3 runs (30 atoms, spin-polarised): from 56 s (45 k-points, bands at 14 k-points) to 3.9 min (120 k-points, bands at 217 k-points) on 16 vCPUs (AMD EPYC), summing to 6.9 min.", "r²SCAN+U+SOC single point with band energies (30 atoms, 45 k-points, bands at 14 k-points): 6.3 min on 16 vCPUs (AMD EPYC).", "Together these used 13 vCPU-hours."]}}